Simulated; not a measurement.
{"step": "Ir(C2H5)F5* → Ir(C2H4)F5* + H*", "face": "IrAl(110)", "about": "Part of a network of reactions for the thermal atomic layer deposition of IrAl on itself. The slab was cut from the crystal at rev-vdW-DF2's lattice (a = 3.006 Å), and is 6.5 Å thick, with its lowest 50% of atoms held and Al and Ir outermost. In rev-vdW-DF2 it had the lowest surface energy, by only 1 to 3%, of 8 endings of 5 low-index faces that aren't polar, each in its smallest cell, at chemical potentials midway between those of the film's equilibria with its two neighbouring solids. In rev-vdW-DF2's tests of this slab with Cl, CO and an adatom, a finer k-mesh than the energies' moved an energy of adsorption by up to 0.04 eV (2.2%), a wider cell (where the site was the same) by 0.02 eV (1.0%), and more held layers by 0.08 eV (4.1%), where the percentages are of those energies' mean size.", "method": "Plane-wave PAW DFT in our DFT code. rev-vdW-DF2 made the structures and vibrations, from starts that learned potentials proposed, and r²SCAN+rVV10, optB88-vdW and RPBE are single points on those structures. optB88-vdW is close kin to rev-vdW-DF2, so their agreement shows little, and RPBE has no dispersion, so it binds large fragments too weakly. A star marks what is adsorbed. Each fragment is alone in its cell on a clean face, where a film that grows is crowded and rough. Energies are electronic, with no zero-point energy unless they say so. The slab is Al32Ir32, with its lowest 32 atoms held, in a cell of 1.02 nm² by 25 Å, with a dipole correction. Its k-mesh is 2×2 shifted for structures and 3×3 for energies, which are extrapolated from a Gaussian smearing of 0.2 eV. Each energy had a search for lower electronic states. rev-vdW-DF2's also tested for a magnet, and the other methods have spin only where it found one. Wavenumbers are with the slab held still, so by the reduced mass the stretch of a bond to one of its atoms is too low, by up to about half where that atom is much the lighter. Reactants and products are each at their lowest found, and apart, from runs that aren't among those timed here. Atoms count as bonded within 1.22 times the sum of their covalent radii plus 0.1 Å, and hollows of different stacking aren't told apart.", "search": "The learned potential PET-MAD began 36 scans and 80 guesses with the bonds half made, and refined the lowest. Another learned potential climbed from 32 copies of the lowest tops. DFT tried 3 of the lowest paths, and a lower one may exist. Moves between sites and conformers are taken to be faster than the step. One calculator jumped between all these structures, which is the likely cause of any warning on its trajectory's energy.", "known_errors": ["Against 15 barriers of small molecules on Ru, Rh, Ir and NiAl, derived from measurements (three are those of functionals that match molecular beams, one of them RPBE), the mean absolute error was 0.41 eV (46% of the mean size) in rev-vdW-DF2, 0.50 (55%) in r²SCAN+rVV10, 0.35 (39%) in optB88-vdW and 0.16 (18%) in RPBE. On average rev-vdW-DF2 put the 7 from the gas 0.56 eV (77%) too low, the 5 splittings on the surface 0.29 eV (31%) too low and the 3 recombinations 0.28 eV (22%) too high. In rev-vdW-DF2, 29 differences between them of over 0.2 eV (0.87 on average) were 58% off, and 86% had the right sign. So rev-vdW-DF2 missed our pass mark (0.2 eV and 25%, with differences under 50% off and 85% right in sign). RPBE met it. Trends between faces are barely tested. No measured case had a halogen, a precursor or a large ligand, or was on Mo or a silicide.", "In all 26 whole reactions that were checked against tabulated enthalpies (of metal halides, carbonyls and RuO₄), all four methods put the way from the gaseous precursor to the film too far uphill, by a mean 1.6 to 1.9 eV a molecule (47% to 57% of the mean size). Their spread doesn't show this error, and how it's shared among the steps is unknown.", "A random 162 steps were searched again on PET-MAD alone, about three times as hard and from another seed. In rev-vdW-DF2 its top was over 0.1 eV lower (about 14% of a typical barrier) in 24, and that much higher in 11. Only 10 of the lower ones were converged saddles that lead to the products, and those were at most 0.5 eV lower.", "As a test of the program alone, VASP made r²SCAN+rVV10 single points on the same structures for 1099 steps of smaller fragments without spin. Its barriers differed from our DFT code's by a mean 0.004 eV (0.6% of their mean size), and by at most 0.03."], "outcome": "On the lowest proposed path DFT couldn't converge this step's saddle, so the barrier is only an estimate, which may be too high or too low. The top is no stationary point: DFT relaxed it with its reacting coordinates held where PET-MAD's path was highest, and with springs on any other bond within the adsorbate that was about to part. Its distances from the slab were held too, as a first relaxation slid away from that point or was otherwise unsound. ", "reaction_energy_eV": {"rev-vdW-DF2": -0.62, "r²SCAN+rVV10": -0.61, "optB88-vdW": -0.59, "RPBE": -0.28, "range": "0.34 eV, 65% of their mean size (0.03 eV without RPBE)", "signs": "agree"}, "in_rev-vdW-DF2": {"apart": {"Ir(C2H5)F5*": "F to 1 Al (×2); F to 1 Ir", "Ir(C2H4)F5*": "F to 1 Al (×3)", "H*": "H to 1 Ir"}, "at_the_top": {"bonds_to_the_slab_Å": {"Ir1–Ir(s)": [3.04], "H6–Ir(s)": [1.9], "F10–Al(s)": [1.77], "F11–Al(s)": [1.74], "F12–Ir(s)": [2.21], "F12–Al(s)": [2.22]}, "own_bonds_Å": {"Ir1–C2": 2.04, "C2–C5": 1.51, "C5–H6": 1.16, "Ir1–F9": 1.88, "Ir1–F10": 2.11, "Ir1–F11": 2.24, "Ir1–F12": 2.23, "Ir1–F13": 1.89}, "bader_charge_e": -1.98, "bader_charges_e": {"Ir1": 1.45, "C2": -0.06, "C5": -0.01, "F9": -0.51, "F10": -0.81, "F11": -0.84, "F12": -0.75, "F13": -0.54}, "work_function_eV": {"clean": 5.22, "with_it": 6.17}, "d_band_centre_of_the_bonded_atoms_when_clean_eV": -1.69, "largest_move_of_a_slab_atom_Å": 0.38, "wavenumbers_cm-1": "52i 33 53 66 103 115 135 157 177 191 207 212 221 232 292 318 335 354 423 492 497 562 608 622 763 917 996 1021 1141 1219 1254 1368 1405 1429 2303 2786 2927 2955 2991"}}, "notes": ["Past the top further bonds part, to give Ir(C2H4)F3* + 2 F* + H*, so the path doesn't end at the equation's products, and any backward rate follows only from detailed balance."], "run_times": ["a search for a fragment's poses with the learned potential PET-MAD (77 atoms): 630 s on 16 vCPUs (AMD EPYC).", "a search for a step's saddles with the learned potential PET-MAD (77 atoms): 3,303 s on 16 vCPUs (Intel Xeon).", "rev-vdW-DF2 search for a saddle and its ends in our DFT code, with the learned potential PET-MAD choosing the steps (77 atoms): 4,811 s on 16 vCPUs (Intel Xeon).", "rev-vdW-DF2 relaxation of a slab in our DFT code (64 atoms): 18 s on 16 vCPUs (AMD EPYC).", "rev-vdW-DF2 single point on a slab in our DFT code, with a search for lower electronic states, 3 runs (64 to 77 atoms): 13 to 415 s each on 16 vCPUs (AMD EPYC).", "r²SCAN+rVV10 single point on a slab in our DFT code, with a search for lower electronic states, 2 runs (64 to 77 atoms): 79 to 216 s each on 16 vCPUs (AMD EPYC).", "optB88-vdW single point on a slab in our DFT code, with a search for lower electronic states, 2 runs (64 to 77 atoms): 30 to 101 s each on 16 vCPUs (AMD EPYC).", "RPBE single point on a slab in our DFT code, with a search for lower electronic states, 2 runs (64 to 77 atoms): 19 to 27 s each on 16 vCPUs (AMD EPYC).", "searches for saddles and their ends with a learned potential, and not DFT (77 atoms): 31 s on one shared H100.", "rev-vdW-DF2 relaxation of a held top in our DFT code, with the learned potential PET-MAD choosing the steps (77 atoms): 60 s on 16 vCPUs (AMD EPYC).", "rev-vdW-DF2 force constants of an adsorbate by finite differences in our DFT code, 3 runs (77 atoms): 212 to 336 s each on 16 vCPUs (AMD EPYC)."]}